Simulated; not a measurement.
{"formula": "MgZr4Se8", "space_group": "C2/m", "property": "band gap", "method": {"name": "HSE06, without phonons or spin–orbit coupling", "program": "dft", "known_error": "In our tests HSE06 closed several narrow gaps, of up to 0.3 eV, and an optical one of 0.75 eV. A zero can also be false where the real crystal has a lower symmetry."}, "notes": ["The calculation keeps the crystal's symmetry, so it could miss a gap that needs orbitals or charges to order, or atoms to pair."], "structure": {"cell": {"a": 13.04, "b": 7.549, "c": 9.178, "beta": 134.71}, "sites": [["Mg", "2a", 0, 0, 0], ["Zr", "4h", 0, 0.2588, 0.5], ["Zr", "4i", 0.2603, 0, 0.5144], ["Se", "4i", 0.0343, 0, 0.7393], ["Se", "4i", 0.4562, 0, 0.247], ["Se", "8j", 0.2094, 0.2471, 0.2494]], "relaxed_in": "r²SCAN", "starting_structure": "a calculated one from the Alexandria database"}, "values": {"band_gap_eV": 0.0}, "ground_state": {"method": "r²SCAN", "program": "dft", "energy_above_hull_meV_per_atom": 6, "band_gap_eV": 0.0, "magnetic_order": "none"}, "run_times": {"this_property": ["HSE06 single point with band energies (13 atoms, 45 k-points, bands at 10 k-points): 30 s on 16 vCPUs (AMD EPYC)."]}}